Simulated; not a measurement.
{"formula": "ScHf2Fe9", "space_group": "R-3m", "property": "magnetic ground state among collinear orders", "method": {"name": "r²SCAN", "program": "dft", "known_error": "On metals of V to Ni other than oxides and halides in our tests, it told rightly whether a magnet has a net moment or is an antiferromagnet in 82 of 96, made strong magnets' net moments 14% too large on average, and gave moments to 13 of 22 that have no magnetic order. Its competing phases and elements may have used any of our builds. Put on one zero, their energies agreed within 0.13 meV per atom in nine of ten, but about one magnetic run in fifty ended in another state."}, "notes": ["The moments are spins alone, and a site's is that within a sphere whose radius is about 0.4 of its atom's shortest bond.", "A label such as Fe1 counts that element's sites, in the structure's order.", "The values with spin–orbit coupling rest on a further run, with no atom moved and the spins started along c. All the others leave it out.", "Moments that are too large can reverse the polarisation's sign, as they do in iron.", "r²SCAN puts the magnetic metals Cr, Fe and Co too low in energy beside many of their compounds, so one that has been made can seem unstable, most of all where that element is among its competing phases.", "In our tests r²SCAN made most magnetic metals' net moments too large, a few by over half. A weak moment can be several times too large, and even a large one may not be real."], "caution": "Some of these results are doubtful; see the notes after them.", "structure": {"cell": {"a": 4.951, "c": 23.844}, "sites": [["Sc", "3a", 0, 0, 0], ["Hf", "6c", 0, 0, 0.1422], ["Fe", "3b", 0, 0, 0.5], ["Fe", "6c", 0, 0, 0.3331], ["Fe", "18h", 0.1655, 0.8345, 0.2495]], "relaxed_in": "r²SCAN", "starting_structure": "a calculated one from the Alexandria database"}, "values": {"magnetic_order": "ferrimagnetic", "kind_of_order_is_decided_in_this_method": true, "net_moment_μB_per_formula_unit": 18.23, "magnetisation_T": 1.26, "site_moments_μB": {"Sc": -0.52, "Hf": -0.6, "Fe1": 2.36, "Fe2": 2.67, "Fe3": 2.48}, "spin_polarisation_at_fermi_level_percent": -28, "with_spin_orbit": {"sizes_of_spin_moments_μB": {"Sc": 0.52, "Hf": 0.6, "Fe": {"from": 2.34, "to": 2.67}}, "net_spin_moment_μB_per_formula_unit": 18.19}, "without_it_on_the_same_k_points": {"sizes_of_spin_moments_μB": {"Sc": 0.52, "Hf": 0.61, "Fe": {"from": 2.34, "to": 2.67}}, "net_spin_moment_μB_per_formula_unit": 18.18}, "list_of_orders": [{"order": "parallel spins on Fe1, Fe2 and Fe3 with Sc and Hf opposed", "energy_meV_per_magnetic_atom": 0}, {"order": "spins opposed in none of the Fe1–Fe3 pairs at 2.44 Å, none of the Fe2–Fe3 pairs at 2.45 Å and all at 2.47 Å", "energy_meV_per_magnetic_atom": 118}, {"order": "spins opposed in none of the Fe1–Fe3 pairs at 2.44 Å, all of the Fe2–Fe3 pairs at 2.45 Å and none at 2.47 Å", "energy_meV_per_magnetic_atom": 133}, {"order": "spins opposed in all of the Fe1–Fe3 pairs at 2.44 Å, all of the Fe2–Fe3 pairs at 2.45 Å and all at 2.47 Å", "energy_meV_per_magnetic_atom": 348}]}, "ground_state": {"method": "r²SCAN", "program": "dft", "energy_above_hull_meV_per_atom": 35}, "notes_on_the_results": {"notes": ["By their coarse meshes of k-points, the list's energies can be several meV off.", "The polarisation is averaged over about 0.1 eV, and is negative since it favours the minority spin.", "This is the lowest state found from 20 collinear starts. The list's distances and energies, per Fe, are from rougher runs with fewer k-points, on the structure relaxed from parallel spins. With the two compared states relaxed and with the full k-points, the best other state whose large spins aren't parallel lies 115 meV per Fe higher. The list leaves out further states, from +180 up."]}}